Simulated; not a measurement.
{"formula": "KNa2P3O9", "space_group": "P-1", "property": "elastic stiffness", "method": {"name": "r²SCAN, from the stresses under strains of about 1% with the atoms relaxed, at 0 K", "program": "dft", "known_error": "In our tests of r²SCAN on semiconductors and insulators without moments, the bulk modulus was typically 6% from the measured one (167 crystals), and the shear modulus 4%, mostly too high (57)."}, "notes": ["The constants are the independent ones, in Voigt's notation, with x along a and y in the plane of a and b.", "The first three moduli are a polycrystal's, as Hill's means of Reuss's and Voigt's bounds, and they give the sound speeds and the Debye temperature. The hydrostatic bulk modulus is a single crystal's, in the limit of zero pressure. The minimum conductivity is Cahill's estimate of what vibrations alone would carry in the same solid fully disordered, at high temperature, and isn't the crystal's.", "An elastically stable crystal can still have unstable vibrations.", "The remaining notes are on the crystal's structure and ground state.", "The gap in r²SCAN is typically 20 to 30% too narrow, by our tests."], "values": {"bulk_modulus_GPa": 33.7, "shear_modulus_GPa": 17.3, "young_modulus_GPa": 44.3, "poisson_ratio": 0.28, "elastically_stable": true, "elastic_constants_GPa": {"C11": 67.0, "C12": 28.7, "C13": 15.7, "C22": 46.4, "C23": 17.1, "C33": 73.6, "C44": 12.7, "C55": 16.8, "C66": 22.6, "C14": 2.7, "C15": 4.9, "C16": -3.1, "C24": 0.1, "C25": 2.4, "C26": -3.7, "C34": -3.6, "C35": -0.8, "C36": 0.8, "C45": 0.6, "C46": 3.8, "C56": 3.7}, "density_g_per_cm3": 2.69, "hydrostatic_bulk_modulus_GPa": 33.0, "bulk_modulus_bounds_GPa": [33.0, 34.4], "shear_modulus_bounds_GPa": [15.8, 18.8], "universal_anisotropy_index": 0.98, "bulk_over_shear_modulus": 1.95, "young_moduli_along_x_y_z_GPa": [47.1, 32.2, 64.6], "linear_compressibilities_along_x_y_z_per_TPa": [7.24, 14.5, 8.58], "longitudinal_sound_speed_km_per_s": 4.6, "transverse_sound_speed_km_per_s": 2.54, "mean_sound_speed_km_per_s": 2.83, "debye_temperature_K": 356, "minimum_lattice_thermal_conductivity_W_per_m_K": 0.96}, "structure": {"cell": {"a": 6.728, "b": 6.878, "c": 9.449, "alpha": 86.91, "beta": 70.04, "gamma": 75.55}, "sites": [["K", "2i", 0.1588, 0.4648, 0.1628], ["Na", "2i", 0.2274, 0.9273, 0.8294], ["Na", "2i", 0.2851, 0.2166, 0.4869], ["P", "2i", 0.237, 0.7448, 0.4763], ["P", "2i", 0.2931, 0.9547, 0.1942], ["P", "2i", 0.3746, 0.3877, 0.7811], ["O", "2i", 0.0623, 0.6496, 0.5671], ["O", "2i", 0.1492, 0.8723, 0.3503], ["O", "2i", 0.1576, 0.0042, 0.0963], ["O", "2i", 0.248, 0.2659, 0.7386], ["O", "2i", 0.2583, 0.5785, 0.8697], ["O", "2i", 0.3326, 0.867, 0.548], ["O", "2i", 0.3943, 0.1067, 0.2294], ["O", "2i", 0.4317, 0.5682, 0.3662], ["O", "2i", 0.479, 0.7483, 0.1264]], "relaxed_in": "r²SCAN", "starting_structure": "a measured one from the Crystallography Open Database"}, "ground_state": {"method": "r²SCAN", "program": "dft", "energy_above_hull_meV_per_atom": 1, "magnetic_order": "none"}, "run_times": {"this_property": ["r²SCAN relaxation in a fixed cell for the elastic constants, 13 runs (30 atoms, 60 k-points): from 23 s (4 steps) to 45 s (7 steps) on 16 vCPUs (AMD EPYC), summing to 7.9 min."]}}